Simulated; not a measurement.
{"formula": "Gd2Be2GeO7", "space_group": "P-42_1m", "property": "magnetic ordering temperature, exchange couplings and magnons", "method": {"name": "r²SCAN fit to collinear orders' energies, with a classical Monte Carlo", "program": "The DFT code and UppASD 6.0.2", "known_error": "Our tests had too few crystals with such spins to give its error."}, "notes": ["These values belong to the calculated collinear order, which may well not be the real one, and another order would have others.", "The couplings are from the energies of collinear orders, with the relaxed crystal held. 15 runs were made, in cells of up to 48 atoms. The k-meshes have 24 to 45 points.", "The model leaves out anisotropy, which can hold a collinear order against a small gain.", "The Curie–Weiss temperature is much rougher than an ordering temperature, and can have the wrong sign where couplings compete.", "A coupling's neighbours are the number of such pairs that an atom of its first site has, on average.", "With the same couplings, quantum spins S would have mean-field and Curie–Weiss temperatures (S + 1)/S times as large as these classical ones.", "The model leaves out the spins' dipolar energy, which matters where they order at a few kelvin.", "The remaining notes are on the crystal's structure and ground state.", "The gap in r²SCAN is typically 20 to 30% too narrow, by our tests.", "r²SCAN can choose the wrong magnetic order, or give one to a crystal that really has none."], "caution": "Some of these results are doubtful; see the notes after them.", "values": {"neel_temperature_K": null, "mean_field_temperature_K": null, "curie_weiss_temperature_K": -4.8, "model_keeps_the_order": false, "magnon_bandwidth_meV": null, "mean_spins_with_what_they_induce_μB": {"Gd": 7.0}, "chief_couplings": [{"pair": "Gd–Gd", "distance_Å": 3.35, "neighbours": 1, "spins": "opposed", "J_meV": -0.77}, {"pair": "Gd–Gd", "distance_Å": 3.97, "neighbours": 4, "spins": "half opposed", "J_meV": -0.12}, {"pair": "Gd–Gd", "distance_Å": 4.83, "neighbours": 2, "spins": "parallel", "J_meV": -0.01}, {"pair": "Gd–Gd", "distance_Å": 5.62, "neighbours": 2, "spins": "opposed", "J_meV": -0.01}, {"pair": "Gd–Gd", "distance_Å": 5.88, "neighbours": 2, "spins": "opposed", "J_meV": 0.01}, {"pair": "Gd–Gd", "distance_Å": 6.22, "neighbours": 4, "spins": "half opposed", "J_meV": 0.0}]}, "measured": ["The measured magnetic order is antiferromagnetic, down to 0.49 K, by magnetic susceptibility and magnetisation, on a powder (Pula et al., arXiv:2505.04868, 2025).", "The measured Néel temperature is about 1 K, by magnetic susceptibility and magnetisation, on a powder (Pula et al., arXiv:2505.04868, 2025).", "The measured Weiss temperature is −3.05 K, from a fit between 20 and 300 K, by magnetic susceptibility, on a powder (Pula et al., arXiv:2505.04868, 2025).", "A real order can be non-collinear, or repeat over a longer distance than any of the few arrangements that are calculated.", "A measured Weiss temperature is the intercept of a fit, and depends on the range that is fitted and on the crystal field as well as on the exchange.", "Measured: Curie-Weiss temperature -3.05 K (from a fit between 20 and 300 K, by magnetic susceptibility, on a powder)."], "structure": {"cell": {"a": 7.464, "c": 4.826}, "sites": [["Gd", "4e", 0.1588, 0.6588, 0.4957], ["Be", "4e", 0.3653, 0.8653, 0.0451], ["Ge", "2a", 0, 0, 0], ["O", "2c", 0, 0.5, 0.8203], ["O", "4e", 0.3577, 0.8577, 0.7181], ["O", "8f", 0.08, 0.1719, 0.7889]], "relaxed_in": "r²SCAN", "starting_structure": "a measured one from the Crystallography Open Database"}, "ground_state": {"method": "r²SCAN", "program": "dft", "energy_above_hull_meV_per_atom": 0, "magnetic_order": "antiferromagnetic", "kind_of_order_is_decided_in_this_method": false}, "notes_on_the_results": {"notes": ["They are fitted to E = −Σ J e·e over pairs of unit vectors, so a positive J favours parallel spins. There are 7 couplings, out to 7.2 Å, which take in those of longer bonds. Of the couplings, 1 is too small to tell from none, and taken as none. The fit has no separate term for one bond within that reach. The fit misses the energies by 0.00 meV per spin, where those energies span 1.0 meV per spin.", "All of one atom's couplings add up to: Gd +0.74 meV. In such a sum each counts as positive where it favours this order. In the model, parallel spins lie 0.99 meV per spin above this order, with the structure held.", "Cooled in UppASD, the model ends in a spiral or canted state, 0.06 meV per spin below this order. That gain is 13.6% of the cooled state's energy. In that state the Gd–Gd pairs at 3.97 Å that are parallel in this order have a mean cosine of −0.15, and the Gd–Gd pairs at 3.97 Å that are opposed in this order have a mean cosine of −0.14.", "In a classical Monte Carlo (UppASD) the cooled state orders at 0.23 K, against 3.3 K in mean field. Since that state isn't the collinear order that was calculated, neither of its temperatures is given as a value.", "The remaining notes are on the crystal's structure and ground state.", "The magnetic order is undecided, since the lowest states are too close to rank with confidence."]}, "run_times": {"this_property": ["r²SCAN single point, 13 runs (spin-polarised): from 16 s (24 atoms, 45 k-points) to 30 s (48 atoms, 3×3×3 k-mesh) on 16 vCPUs (AMD EPYC), summing to 5.3 min.", "r²SCAN single point, 2 runs (24 atoms, 45 k-points, spin-polarised): 31 to 36 s each on 4 vCPUs (AMD EPYC).", "UppASD, classical Heisenberg Monte Carlo temperature scan with the model's ground state (4 spins and 30 couplings per cell, supercells of some thousands of spins): 32 s on 16 vCPUs (AMD EPYC).", "Together these used 98 vCPU-minutes."]}}